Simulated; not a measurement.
{"formula": "LiVSi2O6", "space_group": "C2/c", "property": "lattice thermal conductivity", "of": {"temperature_K": 300}, "method": {"name": "harmonic phonons by finite displacements in r²SCAN+U", "program": "Our DFT code for the forces and phonopy 4.13 for the interpolation, with our own scripts for the force constants and sums", "known_error": "In our tests of r²SCAN, 11 of 136 crystals with a measured structure had an imaginary mode, and in 7 crystals whose lowest mode was at 20i to 73i cm⁻¹, VASP's lay within 9 cm⁻¹ of it."}, "notes": ["Wavevectors q are in the reciprocal axes of the conventional cell.", "The remaining notes are on the crystal's structure and ground state.", "In our tests on oxides, the gap in r²SCAN with a U missed measured ones by 0.5 eV on average, and was about as often too wide as too narrow.", "r²SCAN+U can choose the wrong magnetic order, or give one to a crystal that really has none."], "caution": "Some of these results are doubtful; see the notes after them.", "structure": {"cell": {"a": 9.647, "b": 8.597, "c": 5.32, "beta": 109.63}, "sites": [["Li", "4e", 0, 0.2402, 0.25], ["V", "4e", 0, 0.5933, 0.25], ["Si", "8f", 0.2025, 0.0909, 0.7289], ["O", "8f", 0.1176, 0.4122, 0.1581], ["O", "8f", 0.1288, 0.2597, 0.6675], ["O", "8f", 0.1444, 0.0007, 0.4425]], "relaxed_in": "r²SCAN+U (U = 1 eV on V)", "starting_structure": "a measured one from the Crystallography Open Database"}, "values": {"conductivity_W_per_m_K": null}, "ground_state": {"method": "r²SCAN+U", "program": "our DFT code", "energy_above_hull_meV_per_atom": 0, "magnetic_order": "antiferromagnetic"}, "notes_on_the_results": {"notes": ["No conductivity was calculated, since the Boltzmann equation needs every phonon to be real.", "There are imaginary modes at 1 of the 6 wavevectors that were calculated. The lowest calculated mode is 41i cm⁻¹ at the zone-boundary point q = (1, 0, 0). It has 83% of its kinetic energy on O and 10% on V. O moves furthest. So the crystal would distort at 0 K, unless zero-point motion prevents it. Heat can make such a structure stable, which harmonic phonons can't show."]}, "run_times": {"this_property": ["Our DFT code, r²SCAN+U single point, 139 runs (spin-polarised): from 24 s (20 atoms, 128 k-points) to 83 s (40 atoms, 64 k-points) on 16 vCPUs, summing to 2.2 h.", "Our DFT code, PBEsol+U single point, 4 runs (20 atoms, spin-polarised): from 9 s (30 k-points, light settings) to 22 s (48 k-points) on 4 vCPUs (AMD EPYC), summing to 67 s.", "Our DFT code, PBEsol+U single point (20 atoms, 175 k-points, spin-polarised): 18 s on 16 vCPUs (AMD EPYC).", "Our DFT code, PBEsol+U search for the lowest filling of the orbitals, 2 runs (20 atoms, 12 k-points, spin-polarised, light settings): 11 to 39 s each on 4 vCPUs (AMD EPYC).", "Our DFT code, PBEsol+U relaxation (20 atoms, 48 k-points, spin-polarised, 7 steps): 18 s on 16 vCPUs (AMD EPYC).", "Our DFT code, PBEsol+U single point with band energies, 2 runs (20 atoms, 175 k-points, spin-polarised): 20 s (bands at 38 k-points) and 30 s (bands at 107 k-points) on 16 vCPUs (AMD EPYC).", "Our DFT code, PBEsol+U DFPT permittivity and Born charges with their ground state (20 atoms, 75 k-points, further k-points of its own for the field's response, spin-polarised): 63 s on 16 vCPUs (AMD EPYC).", "phonopy, phonon spectrum and thermal properties from given force constants (20 atoms): 6 s on 4 vCPUs (AMD EPYC).", "phonopy, phonon density of states from given force constants (20 atoms): 3 s on 4 vCPUs (AMD EPYC).", "Together these used 36 vCPU-hours."]}}